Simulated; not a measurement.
{"material": "amorphous Zr₁O₁.₄₅N₀.₃₆ on GaN", "family": "amorphous insulators on GaN and silicon carbide", "design": {"channel": "GaN", "host": "Zr", "guest": "Zr", "share": 0.4, "nitrogen": 0.2}, "what": "one periodic stack of amorphous Zr₁O₁.₄₅N₀.₃₆ and GaN(0001), with two interfaces", "formula": "Ga120Zr38H18N136O61", "method": "Quenched from the melt with the learned potential PET-MAD, and partly relaxed in r²SCAN with the channel's inner planes held. The barriers use this stack's line-up, HSE06 edges for the channel, and dielectric-dependent PBE0 edges for the vibrating glass. The channel is two mirrored halves, whose backs are capped with hydrogen and face each other across a gap.", "check_against_measurements": {"summary": "Barriers for holes were compared with 18 photoemission values from three groups, mostly of simple oxides on GaN. A change of insulator within one group's values was 0.63 eV off, against 1.03 eV for predicting no change, but among the metal oxides alone it was hardly better than predicting no change. Barriers for electrons failed the same check (1.6 eV off, no better than no change), and oxynitrides, the interface's own dipole and the other properties are unchecked.", "properties": {"barrier for holes": {"bar": "missed, with an error in a change of 0.63 eV, where 0.5 was allowed and predicting no change gives 1.03", "least_change_taken_as_resolved": "0.65 eV"}}, "failed": {"barrier for electrons": "an error in a change of 1.63 eV, against a bar of 0.50 and 1.60 for predicting no change"}}, "known_limit": "Against 12 measured cases on GaN and SiC, ten of this method's conduction edges were within about 0.8 eV, as often high as low. MgO's was about 3 eV too low, and that of an oxide of Al and Ti 1.5 eV too high. So a change in the barrier for electrons between insulators was no better than predicting none.", "caveats": ["By our own rule, a cell is partly crystallised if its cations' strongest Bragg peak is over half a perfect crystal's. Glassy ones have 0.15 to 0.4 of it, and some lie between.", "The hybrid's gaps of these glasses can miss those of real films by about 2 eV either way. Silica's is 9.9 eV against a measured 8.9 (Afanas'ev and Stesmans, 2000), and MgO's barriers on GaN are 2.3 eV for holes and 0.1 for electrons, against a measured 1.2 and 2.8 (Supardan and colleagues, 2019)."], "against_photoemission": "This very pair wasn't compared. In the check's ZrO₂ on GaN, the insulator's conduction edge over the channel's valence edge is 0.32 eV below one group's measured value, and the barrier for holes is 0.75 eV above one group's measured value. Nitrogen moves the valence edge, and this design may miss by another amount.", "quench_ps": 13.8, "partly_crystallised": false, "strongest_bragg_peak_of_the_cations": 0.496, "barriers_ev": {"electrons": 0.335, "holes": 0.648}, "r2scan_gap_at_one_k_point_ev": 2.272, "largest_force_left_ev_angstrom": 0.028, "structure_from_learned_potential": {"lattice_angstrom": [[9.567, 5.524, 0.0], [-9.567, 5.524, 0.0], [0.0, 0.0, 44.571]], "sites_fractional": [["Ga", 0.0017, 0.4984, 0.6308], ["Ga", 0.1697, 0.834, 0.6302], ["Ga", 0.0018, 0.0012, 0.6266], ["Ga", 0.1697, 0.3385, 0.6265], ["Ga", 0.3422, 0.6688, 0.6307], ["Ga", 0.3357, 0.1688, 0.6293], ["Ga", 0.5035, 0.5016, 0.6276], ["Ga", 0.6732, 0.8413, 0.6288], ["Ga", 0.506, 0.0039, 0.6328], ["Ga", 0.6705, 0.3347, 0.6299], ["Ga", 0.8371, 0.6673, 0.6297], ["Ga", 0.8371, 0.1698, 0.629], ["N", 0.1703, 0.6663, 0.6169], ["N", 0.3375, 0.0022, 0.6164], ["N", 0.1713, 0.1707, 0.6144], ["N", 0.3383, 0.5036, 0.6139], ["N", 0.5053, 0.8395, 0.6152], ["N", 0.5032, 0.3339, 0.6154], ["N", 0.6713, 0.6712, 0.6156], ["N", 0.837, 0.0036, 0.6139], ["N", 0.6683, 0.1682, 0.6155], ["N", 0.8361, 0.4997, 0.6152], ["N", 0.0036, 0.8321, 0.6147], ["N", 0.0021, 0.3358, 0.6141], ["Ga", 0.167, 0.6662, 0.5722], ["Ga", 0.3344, 0.0, 0.572], ["Ga", 0.1678, 0.1674, 0.5707], ["Ga", 0.3341, 0.5013, 0.5706], ["Ga", 0.5006, 0.8347, 0.5717], ["Ga", 0.5007, 0.333, 0.5712], ["Ga", 0.6678, 0.6679, 0.5714], ["Ga", 0.8333, 0.0005, 0.5706], ["Ga", 0.6662, 0.1663, 0.5718], ["Ga", 0.8338, 0.4995, 0.5716], ["Ga", 0.0006, 0.8323, 0.5711], ["Ga", 0.9996, 0.3338, 0.5708], ["N", 0.0, 0.5, 0.5569], ["N", 0.1667, 0.8333, 0.5569], ["N", 0.0, 0.0, 0.5569], ["N", 0.1667, 0.3333, 0.5569], ["N", 0.3333, 0.6667, 0.5569], ["N", 0.3333, 0.1667, 0.5569], ["N", 0.5, 0.5, 0.5569], ["N", 0.6667, 0.8333, 0.5569], ["N", 0.5, 0.0, 0.5569], ["N", 0.6667, 0.3333, 0.5569], ["N", 0.8333, 0.6667, 0.5569], ["N", 0.8333, 0.1667, 0.5569], ["Ga", 0.0, 0.5, 0.513], ["Ga", 0.1667, 0.8333, 0.513], ["Ga", 0.0, 0.0, 0.513], ["Ga", 0.1667, 0.3333, 0.513], ["Ga", 0.3333, 0.6667, 0.513], ["Ga", 0.3333, 0.1667, 0.513], ["Ga", 0.5, 0.5, 0.513], ["Ga", 0.6667, 0.8333, 0.513], ["Ga", 0.5, 0.0, 0.513], ["Ga", 0.6667, 0.3333, 0.513], ["Ga", 0.8333, 0.6667, 0.513], ["Ga", 0.8333, 0.1667, 0.513], ["N", 0.1667, 0.6667, 0.4986], ["N", 0.3333, 1.0, 0.4986], ["N", 0.1667, 0.1667, 0.4986], ["N", 0.3333, 0.5, 0.4986], ["N", 0.5, 0.8333, 0.4986], ["N", 0.5, 0.3333, 0.4986], ["N", 0.6667, 0.6667, 0.4986], ["N", 0.8333, 1.0, 0.4986], ["N", 0.6667, 0.1667, 0.4986], ["N", 0.8333, 0.5, 0.4986], ["N", 0.0, 0.8333, 0.4986], ["N", 1.0, 0.3333, 0.4986], ["Ga", 0.1667, 0.6667, 0.4547], ["Ga", 0.3333, 1.0, 0.4547], ["Ga", 0.1667, 0.1667, 0.4547], ["Ga", 0.3333, 0.5, 0.4547], ["Ga", 0.5, 0.8333, 0.4547], ["Ga", 0.5, 0.3333, 0.4547], ["Ga", 0.6667, 0.6667, 0.4547], ["Ga", 0.8333, 1.0, 0.4547], ["Ga", 0.6667, 0.1667, 0.4547], ["Ga", 0.8333, 0.5, 0.4547], ["Ga", 0.0, 0.8333, 0.4547], ["Ga", 1.0, 0.3333, 0.4547], ["N", 0.0, 0.5, 0.4403], ["N", 0.1667, 0.8333, 0.4403], ["N", 0.0, 0.0, 0.4403], ["N", 0.1667, 0.3333, 0.4403], ["N", 0.3333, 0.6667, 0.4403], ["N", 0.3333, 0.1667, 0.4403], ["N", 0.5, 0.5, 0.4403], ["N", 0.6667, 0.8333, 0.4403], ["N", 0.5, 0.0, 0.4403], ["N", 0.6667, 0.3333, 0.4403], ["N", 0.8333, 0.6667, 0.4403], ["N", 0.8333, 0.1667, 0.4403], ["Ga", 0.0, 0.5, 0.3964], ["Ga", 0.1667, 0.8333, 0.3964], ["Ga", 0.0, 0.0, 0.3964], ["Ga", 0.1667, 0.3333, 0.3964], ["Ga", 0.3333, 0.6667, 0.3964], ["Ga", 0.3333, 0.1667, 0.3964], ["Ga", 0.5, 0.5, 0.3964], ["Ga", 0.6667, 0.8333, 0.3964], ["Ga", 0.5, 0.0, 0.3964], ["Ga", 0.6667, 0.3333, 0.3964], ["Ga", 0.8333, 0.6667, 0.3964], ["Ga", 0.8333, 0.1667, 0.3964], ["N", 0.1667, 0.6667, 0.3821], ["N", 0.3333, 1.0, 0.3821], ["N", 0.1667, 0.1667, 0.3821], ["N", 0.3333, 0.5, 0.3821], ["N", 0.5, 0.8333, 0.3821], ["N", 0.5, 0.3333, 0.3821], ["N", 0.6667, 0.6667, 0.3821], ["N", 0.8333, 1.0, 0.3821], ["N", 0.6667, 0.1667, 0.3821], ["N", 0.8333, 0.5, 0.3821], ["N", 0.0, 0.8333, 0.3821], ["N", 1.0, 0.3333, 0.3821], ["H", 0.3333, 1.0, 0.3592], ["H", 0.1667, 0.1667, 0.3592], ["H", 0.3333, 0.5, 0.3592], ["H", 0.5, 0.8333, 0.3592], ["H", 0.6667, 0.6667, 0.3592], ["H", 0.6667, 0.1667, 0.3592], ["H", 0.8333, 0.5, 0.3592], ["H", 0.0, 0.8333, 0.3592], ["H", 1.0, 0.3333, 0.3592], ["Ga", 0.0007, 0.4999, 0.998], ["Ga", 0.1707, 0.8302, 0.9992], ["Ga", 0.0092, 0.9986, 0.9965], ["Ga", 0.17, 0.3348, 0.9998], ["Ga", 0.3382, 0.6629, 0.0009], ["Ga", 0.3395, 0.165, 0.9995], ["Ga", 0.4992, 0.4942, 0.0], ["Ga", 0.6711, 0.8331, 0.002], ["Ga", 0.5063, 0.9997, 0.9988], ["Ga", 0.6715, 0.3349, 0.0033], ["Ga", 0.8325, 0.6672, 0.0024], ["Ga", 0.8418, 0.1708, 0.9999], ["N", 0.1697, 0.6641, 0.0135], ["N", 0.3377, 0.9978, 0.0134], ["N", 0.1712, 0.1651, 0.0132], ["N", 0.3353, 0.498, 0.0155], ["N", 0.5039, 0.8342, 0.0147], ["N", 0.5019, 0.3304, 0.0154], ["N", 0.6637, 0.664, 0.0155], ["N", 0.8424, 0.0015, 0.0128], ["N", 0.6716, 0.1651, 0.0143], ["N", 0.8378, 0.5019, 0.0156], ["N", 0.0053, 0.8332, 0.0138], ["N", 0.0034, 0.3357, 0.0146], ["Ga", 0.1666, 0.666, 0.0576], ["Ga", 0.334, 0.9998, 0.0577], ["Ga", 0.1671, 0.1662, 0.0573], ["Ga", 0.3334, 0.4996, 0.0585], ["Ga", 0.5002, 0.8336, 0.0583], ["Ga", 0.4996, 0.333, 0.0587], ["Ga", 0.6656, 0.6658, 0.0588], ["Ga", 0.8357, 0.0008, 0.0576], ["Ga", 0.6672, 0.1657, 0.0582], ["Ga", 0.8348, 0.5005, 0.0588], ["Ga", 0.0014, 0.8343, 0.0578], ["Ga", 0.0007, 0.3342, 0.058], ["N", 0.0, 0.5, 0.0726], ["N", 0.1667, 0.8333, 0.0726], ["N", 0.0, 0.0, 0.0726], ["N", 0.1667, 0.3333, 0.0726], ["N", 0.3333, 0.6667, 0.0726], ["N", 0.3333, 0.1667, 0.0726], ["N", 0.5, 0.5, 0.0726], ["N", 0.6667, 0.8333, 0.0726], ["N", 0.5, 0.0, 0.0726], ["N", 0.6667, 0.3333, 0.0726], ["N", 0.8333, 0.6667, 0.0726], ["N", 0.8333, 0.1667, 0.0726], ["Ga", 0.0, 0.5, 0.1165], ["Ga", 0.1667, 0.8333, 0.1165], ["Ga", 0.0, 0.0, 0.1165], ["Ga", 0.1667, 0.3333, 0.1165], ["Ga", 0.3333, 0.6667, 0.1165], ["Ga", 0.3333, 0.1667, 0.1165], ["Ga", 0.5, 0.5, 0.1165], ["Ga", 0.6667, 0.8333, 0.1165], ["Ga", 0.5, 0.0, 0.1165], ["Ga", 0.6667, 0.3333, 0.1165], ["Ga", 0.8333, 0.6667, 0.1165], ["Ga", 0.8333, 0.1667, 0.1165], ["N", 0.1667, 0.6667, 0.1309], ["N", 0.3333, 1.0, 0.1309], ["N", 0.1667, 0.1667, 0.1309], ["N", 0.3333, 0.5, 0.1309], ["N", 0.5, 0.8333, 0.1309], ["N", 0.5, 0.3333, 0.1309], ["N", 0.6667, 0.6667, 0.1309], ["N", 0.8333, 1.0, 0.1309], ["N", 0.6667, 0.1667, 0.1309], ["N", 0.8333, 0.5, 0.1309], ["N", 0.0, 0.8333, 0.1309], ["N", 1.0, 0.3333, 0.1309], ["Ga", 0.1667, 0.6667, 0.1748], ["Ga", 0.3333, 1.0, 0.1748], ["Ga", 0.1667, 0.1667, 0.1748], ["Ga", 0.3333, 0.5, 0.1748], ["Ga", 0.5, 0.8333, 0.1748], ["Ga", 0.5, 0.3333, 0.1748], ["Ga", 0.6667, 0.6667, 0.1748], ["Ga", 0.8333, 1.0, 0.1748], ["Ga", 0.6667, 0.1667, 0.1748], ["Ga", 0.8333, 0.5, 0.1748], ["Ga", 0.0, 0.8333, 0.1748], ["Ga", 1.0, 0.3333, 0.1748], ["N", 0.0, 0.5, 0.1892], ["N", 0.1667, 0.8333, 0.1892], ["N", 0.0, 0.0, 0.1892], ["N", 0.1667, 0.3333, 0.1892], ["N", 0.3333, 0.6667, 0.1892], ["N", 0.3333, 0.1667, 0.1892], ["N", 0.5, 0.5, 0.1892], ["N", 0.6667, 0.8333, 0.1892], ["N", 0.5, 0.0, 0.1892], ["N", 0.6667, 0.3333, 0.1892], ["N", 0.8333, 0.6667, 0.1892], ["N", 0.8333, 0.1667, 0.1892], ["Ga", 0.0, 0.5, 0.2331], ["Ga", 0.1667, 0.8333, 0.2331], ["Ga", 0.0, 0.0, 0.2331], ["Ga", 0.1667, 0.3333, 0.2331], ["Ga", 0.3333, 0.6667, 0.2331], ["Ga", 0.3333, 0.1667, 0.2331], ["Ga", 0.5, 0.5, 0.2331], ["Ga", 0.6667, 0.8333, 0.2331], ["Ga", 0.5, 0.0, 0.2331], ["Ga", 0.6667, 0.3333, 0.2331], ["Ga", 0.8333, 0.6667, 0.2331], ["Ga", 0.8333, 0.1667, 0.2331], ["N", 0.1667, 0.6667, 0.2474], ["N", 0.3333, 1.0, 0.2474], ["N", 0.1667, 0.1667, 0.2474], ["N", 0.3333, 0.5, 0.2474], ["N", 0.5, 0.8333, 0.2474], ["N", 0.5, 0.3333, 0.2474], ["N", 0.6667, 0.6667, 0.2474], ["N", 0.8333, 1.0, 0.2474], ["N", 0.6667, 0.1667, 0.2474], ["N", 0.8333, 0.5, 0.2474], ["N", 0.0, 0.8333, 0.2474], ["N", 1.0, 0.3333, 0.2474], ["H", 0.3333, 1.0, 0.2703], ["H", 0.1667, 0.1667, 0.2703], ["H", 0.3333, 0.5, 0.2703], ["H", 0.5, 0.8333, 0.2703], ["H", 0.6667, 0.6667, 0.2703], ["H", 0.6667, 0.1667, 0.2703], ["H", 0.8333, 0.5, 0.2703], ["H", 0.0, 0.8333, 0.2703], ["H", 1.0, 0.3333, 0.2703], ["Zr", 0.845, 0.5089, 0.6969], ["Zr", 0.5684, 0.4661, 0.7503], ["O", 0.4775, 0.1712, 0.7786], ["O", 0.96, 0.4093, 0.7296], ["Zr", 0.1003, 0.8959, 0.9255], ["O", 0.1749, 0.3588, 0.6681], ["Zr", 0.4077, 0.6807, 0.7563], ["Zr", 0.3108, 0.3106, 0.9354], ["Zr", 0.5507, 0.6763, 0.693], ["O", 0.689, 0.8557, 0.6717], ["O", 0.4155, 0.4735, 0.9012], ["O", 0.3595, 0.8505, 0.7796], ["O", 0.1854, 0.7463, 0.8409], ["O", 0.2236, 0.5794, 0.7867], ["O", 0.2427, 0.6823, 0.7327], ["N", 0.2978, 0.0627, 0.8349], ["Zr", 0.3435, 0.8201, 0.6951], ["O", 0.4401, 0.3014, 0.724], ["O", 0.4284, 0.4079, 0.8409], ["O", 0.0389, 0.9827, 0.9553], ["O", 0.6802, 0.6256, 0.9053], ["O", 0.0167, 0.9944, 0.6667], ["O", 0.9666, 0.0235, 0.8292], ["N", 0.3827, 0.6899, 0.672], ["Zr", 0.4336, 0.254, 0.8148], ["O", 0.552, 0.7854, 0.795], ["Zr", 0.0503, 0.6292, 0.8733], ["O", 0.0495, 0.2812, 0.7767], ["Zr", 0.2547, 0.4571, 0.8742], ["O", 0.3266, 0.0047, 0.7224], ["O", 0.4355, 0.5237, 0.7815], ["O", 0.6975, 0.3813, 0.7323], ["O", 0.3619, 0.1704, 0.9566], ["Zr", 0.089, 0.9363, 0.8279], ["Zr", 0.0518, 0.5777, 0.7584], ["O", 0.95, 0.742, 0.8439], ["Zr", 0.8299, 0.5304, 0.9371], ["O", 0.3713, 0.6044, 0.8387], ["Zr", 0.5282, 0.1949, 0.7025], ["O", 0.4033, 0.5277, 0.7252], ["O", 0.1906, 0.8279, 0.9567], ["Zr", 0.8334, 0.7719, 0.8782], ["N", 0.8438, 0.1654, 0.6709], ["Zr", 0.1474, 0.0004, 0.6945], ["N", 0.6941, 0.651, 0.7311], ["N", 0.1465, 0.5356, 0.8953], ["O", 0.5253, 0.8206, 0.7232], ["Zr", 0.5477, 0.1958, 0.9332], ["O", 0.1518, 0.2657, 0.8983], ["O", 0.991, 0.6934, 0.7857], ["Zr", 0.0335, 0.3669, 0.9322], ["Zr", 0.3183, 0.3464, 0.6961], ["Zr", 0.8308, 0.5558, 0.8134], ["N", 0.706, 0.3767, 0.9029], ["Zr", 0.0691, 0.1203, 0.7585], ["O", 0.4951, 0.4981, 0.6696], ["Zr", 0.567, 0.4259, 0.8811], ["O", 0.1899, 0.8504, 0.6728], ["O", 0.0243, 0.9328, 0.7303], ["N", 0.9772, 0.4904, 0.9554], ["N", 0.142, 0.207, 0.7176], ["O", 0.2786, 0.9107, 0.9012], ["Zr", 0.8786, 0.7678, 0.7546], ["O", 0.9036, 0.2467, 0.8963], ["Zr", 0.5477, 0.6533, 0.9351], ["Zr", 0.7574, 0.2651, 0.8717], ["O", 0.8655, 0.1407, 0.7295], ["Zr", 0.6187, 0.912, 0.8722], ["O", 0.7333, 0.105, 0.7882], ["O", 0.9646, 0.6569, 0.7296], ["O", 0.0443, 0.9657, 0.8804], ["O", 0.2628, 0.2439, 0.788], ["N", 0.4737, 0.4738, 0.9581], ["Zr", 0.2158, 0.3908, 0.8018], ["O", 0.684, 0.8017, 0.8449], ["N", 0.5228, 0.0048, 0.955], ["O", 0.8069, 0.6611, 0.9619], ["O", 0.7639, 0.7026, 0.796], ["O", 0.3325, 0.1775, 0.6728], ["N", 0.1659, 0.3343, 0.9578], ["O", 0.123, 0.3256, 0.842], ["O", 0.6249, 0.121, 0.729], ["Zr", 0.5709, 0.6132, 0.8184], ["O", 0.6186, 0.4425, 0.7959], ["Zr", 0.3472, 0.7603, 0.8201], ["O", 0.1336, 0.9735, 0.7825], ["Zr", 0.7902, 0.2487, 0.7564], ["O", 0.8932, 0.4689, 0.8496], ["N", 0.9618, 0.7046, 0.9053], ["Zr", 0.4111, 0.0548, 0.8702], ["O", 0.6741, 0.3421, 0.9616], ["O", 0.8357, 0.6417, 0.6703], ["N", 0.5162, 0.0146, 0.6764], ["O", 0.8721, 0.9532, 0.7708], ["O", 0.5746, 0.2567, 0.849], ["Zr", 0.7133, 0.0088, 0.9341], ["Zr", 0.3191, 0.9972, 0.7668], ["O", 0.6663, 0.3358, 0.6725], ["Zr", 0.9724, 0.1187, 0.8729], ["N", 0.6037, 0.0868, 0.8967], ["Zr", 0.3674, 0.8246, 0.9337], ["O", 0.9804, 0.4694, 0.6727], ["O", 0.8536, 0.1755, 0.957], ["O", 0.674, 0.8377, 0.9593], ["O", 0.4742, 0.9299, 0.8449], ["N", 0.8048, 0.952, 0.8973], ["N", 0.5034, 0.7909, 0.9073], ["O", 0.3689, 0.6765, 0.9593], ["Zr", 0.7642, 0.9631, 0.8059], ["O", 0.8764, 0.4286, 0.7848], ["Zr", 0.6974, 0.0208, 0.6984], ["Zr", 0.0021, 0.2928, 0.697], ["O", 0.7856, 0.0958, 0.848], ["O", 0.4193, 0.2183, 0.8995], ["O", 0.6974, 0.5703, 0.8497]]}, "structure_after_r2scan": {"lattice_angstrom": [[9.567, 5.524, 0.0], [-9.567, 5.524, 0.0], [0.0, 0.0, 44.571]], "sites_fractional": [["Ga", 0.9971, 0.4969, 0.6307], ["Ga", 0.1652, 0.8332, 0.6298], ["Ga", 0.9981, 0.0001, 0.6259], ["Ga", 0.1652, 0.3376, 0.6264], ["Ga", 0.3376, 0.6683, 0.6309], ["Ga", 0.3314, 0.1678, 0.6294], ["Ga", 0.4996, 0.501, 0.628], ["Ga", 0.6687, 0.8397, 0.629], ["Ga", 0.5022, 0.0035, 0.6332], ["Ga", 0.6659, 0.3327, 0.6295], ["Ga", 0.8328, 0.6663, 0.6297], ["Ga", 0.8326, 0.1679, 0.6293], ["N", 0.1659, 0.6654, 0.6168], ["N", 0.3339, 0.0016, 0.6164], ["N", 0.1677, 0.17, 0.6143], ["N", 0.3346, 0.5027, 0.6141], ["N", 0.5019, 0.8388, 0.6154], ["N", 0.4992, 0.3334, 0.6154], ["N", 0.6671, 0.6702, 0.6157], ["N", 0.8326, 0.0021, 0.614], ["N", 0.6647, 0.1669, 0.6154], ["N", 0.8321, 0.4989, 0.6152], ["N", 0.9994, 0.8308, 0.6145], ["N", 0.9974, 0.3342, 0.6141], ["Ga", 0.1665, 0.6661, 0.5722], ["Ga", 0.3343, 0.0001, 0.5721], ["Ga", 0.1676, 0.1675, 0.5707], ["Ga", 0.3338, 0.5013, 0.5708], ["Ga", 0.5002, 0.8348, 0.5719], ["Ga", 0.5001, 0.3331, 0.5713], ["Ga", 0.6672, 0.6678, 0.5715], ["Ga", 0.8325, 0.0003, 0.5707], ["Ga", 0.6657, 0.1659, 0.5718], ["Ga", 0.8334, 0.4996, 0.5716], ["Ga", 0.0001, 0.832, 0.571], ["Ga", 0.9989, 0.3336, 0.5709], ["N", 0.0, 0.5, 0.5569], ["N", 0.1667, 0.8333, 0.5569], ["N", 0.0, 0.0, 0.5569], ["N", 0.1667, 0.3333, 0.5569], ["N", 0.3333, 0.6667, 0.5569], ["N", 0.3333, 0.1667, 0.5569], ["N", 0.5, 0.5, 0.5569], ["N", 0.6667, 0.8333, 0.5569], ["N", 0.5, 0.0, 0.5569], ["N", 0.6667, 0.3333, 0.5569], ["N", 0.8333, 0.6667, 0.5569], ["N", 0.8333, 0.1667, 0.5569], ["Ga", 0.0, 0.5, 0.513], ["Ga", 0.1667, 0.8333, 0.513], ["Ga", 0.0, 0.0, 0.513], ["Ga", 0.1667, 0.3333, 0.513], ["Ga", 0.3333, 0.6667, 0.513], ["Ga", 0.3333, 0.1667, 0.513], ["Ga", 0.5, 0.5, 0.513], ["Ga", 0.6667, 0.8333, 0.513], ["Ga", 0.5, 0.0, 0.513], ["Ga", 0.6667, 0.3333, 0.513], ["Ga", 0.8333, 0.6667, 0.513], ["Ga", 0.8333, 0.1667, 0.513], ["N", 0.1667, 0.6667, 0.4986], ["N", 0.3333, 1.0, 0.4986], ["N", 0.1667, 0.1667, 0.4986], ["N", 0.3333, 0.5, 0.4986], ["N", 0.5, 0.8333, 0.4986], ["N", 0.5, 0.3333, 0.4986], ["N", 0.6667, 0.6667, 0.4986], ["N", 0.8333, 1.0, 0.4986], ["N", 0.6667, 0.1667, 0.4986], ["N", 0.8333, 0.5, 0.4986], ["N", 0.0, 0.8333, 0.4986], ["N", 1.0, 0.3333, 0.4986], ["Ga", 0.1667, 0.6667, 0.4547], ["Ga", 0.3333, 1.0, 0.4547], ["Ga", 0.1667, 0.1667, 0.4547], ["Ga", 0.3333, 0.5, 0.4547], ["Ga", 0.5, 0.8333, 0.4547], ["Ga", 0.5, 0.3333, 0.4547], ["Ga", 0.6667, 0.6667, 0.4547], ["Ga", 0.8333, 1.0, 0.4547], ["Ga", 0.6667, 0.1667, 0.4547], ["Ga", 0.8333, 0.5, 0.4547], ["Ga", 0.0, 0.8333, 0.4547], ["Ga", 1.0, 0.3333, 0.4547], ["N", 0.0, 0.5, 0.4403], ["N", 0.1667, 0.8333, 0.4403], ["N", 0.0, 0.0, 0.4403], ["N", 0.1667, 0.3333, 0.4403], ["N", 0.3333, 0.6667, 0.4403], ["N", 0.3333, 0.1667, 0.4403], ["N", 0.5, 0.5, 0.4403], ["N", 0.6667, 0.8333, 0.4403], ["N", 0.5, 0.0, 0.4403], ["N", 0.6667, 0.3333, 0.4403], ["N", 0.8333, 0.6667, 0.4403], ["N", 0.8333, 0.1667, 0.4403], ["Ga", 0.0, 0.5, 0.3964], ["Ga", 0.1667, 0.8333, 0.3964], ["Ga", 0.0, 0.0, 0.3964], ["Ga", 0.1667, 0.3333, 0.3964], ["Ga", 0.3333, 0.6667, 0.3964], ["Ga", 0.3333, 0.1667, 0.3964], ["Ga", 0.5, 0.5, 0.3964], ["Ga", 0.6667, 0.8333, 0.3964], ["Ga", 0.5, 0.0, 0.3964], ["Ga", 0.6667, 0.3333, 0.3964], ["Ga", 0.8333, 0.6667, 0.3964], ["Ga", 0.8333, 0.1667, 0.3964], ["N", 0.1667, 0.6667, 0.3821], ["N", 0.3333, 1.0, 0.3821], ["N", 0.1667, 0.1667, 0.3821], ["N", 0.3333, 0.5, 0.3821], ["N", 0.5, 0.8333, 0.3821], ["N", 0.5, 0.3333, 0.3821], ["N", 0.6667, 0.6667, 0.3821], ["N", 0.8333, 1.0, 0.3821], ["N", 0.6667, 0.1667, 0.3821], ["N", 0.8333, 0.5, 0.3821], ["N", 0.0, 0.8333, 0.3821], ["N", 1.0, 0.3333, 0.3821], ["H", 0.3333, 1.0, 0.3592], ["H", 0.1667, 0.1667, 0.3592], ["H", 0.3333, 0.5, 0.3592], ["H", 0.5, 0.8333, 0.3592], ["H", 0.6667, 0.6667, 0.3592], ["H", 0.6667, 0.1667, 0.3592], ["H", 0.8333, 0.5, 0.3592], ["H", 0.0, 0.8333, 0.3592], ["H", 1.0, 0.3333, 0.3592], ["Ga", 0.996, 0.4975, 0.9974], ["Ga", 0.1676, 0.8298, 0.0006], ["Ga", 0.0065, 0.0012, 0.9978], ["Ga", 0.1657, 0.3358, 0.9999], ["Ga", 0.3336, 0.6632, 0.0011], ["Ga", 0.3349, 0.1644, 0.001], ["Ga", 0.4935, 0.4913, 0.9989], ["Ga", 0.6659, 0.8311, 0.0004], ["Ga", 0.5018, 0.9983, 0.999], ["Ga", 0.6664, 0.3332, 0.0036], ["Ga", 0.8373, 0.6729, 0.0012], ["Ga", 0.8365, 0.1678, 0.0007], ["N", 0.1644, 0.6615, 0.0138], ["N", 0.3349, 0.9974, 0.0142], ["N", 0.1686, 0.1676, 0.0139], ["N", 0.3327, 0.4986, 0.0154], ["N", 0.501, 0.8332, 0.0148], ["N", 0.4986, 0.3308, 0.0158], ["N", 0.6642, 0.6632, 0.0134], ["N", 0.8367, 0.9984, 0.013], ["N", 0.6679, 0.1647, 0.0146], ["N", 0.8342, 0.5031, 0.0147], ["N", 0.0047, 0.8363, 0.0148], ["N", 0.9985, 0.3344, 0.0147], ["Ga", 0.1658, 0.6653, 0.0578], ["Ga", 0.3338, 0.9997, 0.0581], ["Ga", 0.1666, 0.1668, 0.0577], ["Ga", 0.3332, 0.4996, 0.0584], ["Ga", 0.5001, 0.8336, 0.0583], ["Ga", 0.4992, 0.3335, 0.0588], ["Ga", 0.6657, 0.6656, 0.0578], ["Ga", 0.8344, 0.9998, 0.0576], ["Ga", 0.6666, 0.1656, 0.0584], ["Ga", 0.8346, 0.5011, 0.0583], ["Ga", 0.001, 0.8344, 0.0583], ["Ga", 0.0002, 0.3342, 0.0581], ["N", 0.0, 0.5, 0.0726], ["N", 0.1667, 0.8333, 0.0726], ["N", 0.0, 0.0, 0.0726], ["N", 0.1667, 0.3333, 0.0726], ["N", 0.3333, 0.6667, 0.0726], ["N", 0.3333, 0.1667, 0.0726], ["N", 0.5, 0.5, 0.0726], ["N", 0.6667, 0.8333, 0.0726], ["N", 0.5, 0.0, 0.0726], ["N", 0.6667, 0.3333, 0.0726], ["N", 0.8333, 0.6667, 0.0726], ["N", 0.8333, 0.1667, 0.0726], ["Ga", 0.0, 0.5, 0.1165], ["Ga", 0.1667, 0.8333, 0.1165], ["Ga", 0.0, 0.0, 0.1165], ["Ga", 0.1667, 0.3333, 0.1165], ["Ga", 0.3333, 0.6667, 0.1165], ["Ga", 0.3333, 0.1667, 0.1165], ["Ga", 0.5, 0.5, 0.1165], ["Ga", 0.6667, 0.8333, 0.1165], ["Ga", 0.5, 0.0, 0.1165], ["Ga", 0.6667, 0.3333, 0.1165], ["Ga", 0.8333, 0.6667, 0.1165], ["Ga", 0.8333, 0.1667, 0.1165], ["N", 0.1667, 0.6667, 0.1309], ["N", 0.3333, 1.0, 0.1309], ["N", 0.1667, 0.1667, 0.1309], ["N", 0.3333, 0.5, 0.1309], ["N", 0.5, 0.8333, 0.1309], ["N", 0.5, 0.3333, 0.1309], ["N", 0.6667, 0.6667, 0.1309], ["N", 0.8333, 1.0, 0.1309], ["N", 0.6667, 0.1667, 0.1309], ["N", 0.8333, 0.5, 0.1309], ["N", 0.0, 0.8333, 0.1309], ["N", 1.0, 0.3333, 0.1309], ["Ga", 0.1667, 0.6667, 0.1748], ["Ga", 0.3333, 1.0, 0.1748], ["Ga", 0.1667, 0.1667, 0.1748], ["Ga", 0.3333, 0.5, 0.1748], ["Ga", 0.5, 0.8333, 0.1748], ["Ga", 0.5, 0.3333, 0.1748], ["Ga", 0.6667, 0.6667, 0.1748], ["Ga", 0.8333, 1.0, 0.1748], ["Ga", 0.6667, 0.1667, 0.1748], ["Ga", 0.8333, 0.5, 0.1748], ["Ga", 0.0, 0.8333, 0.1748], ["Ga", 1.0, 0.3333, 0.1748], ["N", 0.0, 0.5, 0.1892], ["N", 0.1667, 0.8333, 0.1892], ["N", 0.0, 0.0, 0.1892], ["N", 0.1667, 0.3333, 0.1892], ["N", 0.3333, 0.6667, 0.1892], ["N", 0.3333, 0.1667, 0.1892], ["N", 0.5, 0.5, 0.1892], ["N", 0.6667, 0.8333, 0.1892], ["N", 0.5, 0.0, 0.1892], ["N", 0.6667, 0.3333, 0.1892], ["N", 0.8333, 0.6667, 0.1892], ["N", 0.8333, 0.1667, 0.1892], ["Ga", 0.0, 0.5, 0.2331], ["Ga", 0.1667, 0.8333, 0.2331], ["Ga", 0.0, 0.0, 0.2331], ["Ga", 0.1667, 0.3333, 0.2331], ["Ga", 0.3333, 0.6667, 0.2331], ["Ga", 0.3333, 0.1667, 0.2331], ["Ga", 0.5, 0.5, 0.2331], ["Ga", 0.6667, 0.8333, 0.2331], ["Ga", 0.5, 0.0, 0.2331], ["Ga", 0.6667, 0.3333, 0.2331], ["Ga", 0.8333, 0.6667, 0.2331], ["Ga", 0.8333, 0.1667, 0.2331], ["N", 0.1667, 0.6667, 0.2474], ["N", 0.3333, 1.0, 0.2474], ["N", 0.1667, 0.1667, 0.2474], ["N", 0.3333, 0.5, 0.2474], ["N", 0.5, 0.8333, 0.2474], ["N", 0.5, 0.3333, 0.2474], ["N", 0.6667, 0.6667, 0.2474], ["N", 0.8333, 1.0, 0.2474], ["N", 0.6667, 0.1667, 0.2474], ["N", 0.8333, 0.5, 0.2474], ["N", 0.0, 0.8333, 0.2474], ["N", 1.0, 0.3333, 0.2474], ["H", 0.3333, 1.0, 0.2703], ["H", 0.1667, 0.1667, 0.2703], ["H", 0.3333, 0.5, 0.2703], ["H", 0.5, 0.8333, 0.2703], ["H", 0.6667, 0.6667, 0.2703], ["H", 0.6667, 0.1667, 0.2703], ["H", 0.8333, 0.5, 0.2703], ["H", 0.0, 0.8333, 0.2703], ["H", 1.0, 0.3333, 0.2703], ["Zr", 0.8303, 0.5039, 0.696], ["Zr", 0.5439, 0.4604, 0.75], ["O", 0.4505, 0.1572, 0.7808], ["O", 0.9435, 0.4031, 0.7294], ["Zr", 0.0463, 0.8545, 0.9308], ["O", 0.1625, 0.3556, 0.6679], ["Zr", 0.3846, 0.6719, 0.7565], ["Zr", 0.2877, 0.2944, 0.9361], ["Zr", 0.5423, 0.6747, 0.6944], ["O", 0.6755, 0.852, 0.672], ["O", 0.3842, 0.4526, 0.9012], ["O", 0.3395, 0.8363, 0.78], ["O", 0.1505, 0.7395, 0.838], ["O", 0.191, 0.5654, 0.7854], ["O", 0.2223, 0.6817, 0.7327], ["N", 0.2522, 0.0427, 0.8372], ["Zr", 0.3281, 0.8149, 0.6949], ["O", 0.4155, 0.2897, 0.7252], ["O", 0.3947, 0.3884, 0.8416], ["O", 0.0354, 0.9917, 0.9571], ["O", 0.6516, 0.6112, 0.9056], ["O", 0.0068, 0.9919, 0.6661], ["O", 0.9288, 0.9665, 0.8354], ["N", 0.368, 0.6866, 0.6724], ["Zr", 0.3926, 0.2296, 0.8161], ["O", 0.5194, 0.7647, 0.7963], ["Zr", 0.0155, 0.6055, 0.8711], ["O", 0.01, 0.2672, 0.7769], ["Zr", 0.221, 0.4309, 0.8739], ["O", 0.319, 0.0051, 0.7207], ["O", 0.3997, 0.5063, 0.7809], ["O", 0.673, 0.3951, 0.7287], ["O", 0.352, 0.1689, 0.9588], ["Zr", 0.0611, 0.891, 0.8222], ["Zr", 0.0277, 0.5711, 0.7582], ["O", 0.913, 0.7125, 0.8439], ["Zr", 0.8125, 0.5139, 0.9373], ["O", 0.3208, 0.572, 0.8366], ["Zr", 0.522, 0.1996, 0.7035], ["O", 0.3842, 0.5213, 0.7244], ["O", 0.177, 0.8189, 0.9588], ["Zr", 0.8048, 0.7534, 0.8779], ["N", 0.8321, 0.1606, 0.6714], ["Zr", 0.1337, 0.998, 0.6944], ["N", 0.6676, 0.6553, 0.7322], ["N", 0.1038, 0.5031, 0.8932], ["O", 0.507, 0.8161, 0.7238], ["Zr", 0.5245, 0.1871, 0.934], ["O", 0.1192, 0.2439, 0.8994], ["O", 0.9621, 0.6873, 0.7873], ["Zr", 0.0098, 0.348, 0.932], ["Zr", 0.3069, 0.3436, 0.6955], ["Zr", 0.7942, 0.5353, 0.8135], ["N", 0.6795, 0.3576, 0.9031], ["Zr", 0.0452, 0.113, 0.7568], ["O", 0.4868, 0.4986, 0.67], ["Zr", 0.538, 0.4091, 0.8814], ["O", 0.1783, 0.8491, 0.6724], ["O", 0.9986, 0.9294, 0.7288], ["N", 0.9597, 0.4765, 0.9551], ["N", 0.1287, 0.2046, 0.7168], ["O", 0.2395, 0.891, 0.903], ["Zr", 0.856, 0.7628, 0.7543], ["O", 0.8599, 0.2103, 0.899], ["Zr", 0.5139, 0.6449, 0.9337], ["Zr", 0.7228, 0.2413, 0.8721], ["O", 0.8612, 0.1269, 0.7299], ["Zr", 0.5808, 0.8884, 0.8732], ["O", 0.7103, 0.0743, 0.7888], ["O", 0.9411, 0.6513, 0.73], ["O", 0.9944, 0.9335, 0.8913], ["O", 0.2232, 0.2281, 0.7885], ["N", 0.4577, 0.4661, 0.9573], ["Zr", 0.1821, 0.3775, 0.8024], ["O", 0.6409, 0.7723, 0.8461], ["N", 0.5098, 0.0008, 0.9553], ["O", 0.8634, 0.694, 0.9595], ["O", 0.7287, 0.6869, 0.7959], ["O", 0.322, 0.1769, 0.6725], ["N", 0.1499, 0.3302, 0.958], ["O", 0.0889, 0.2963, 0.8419], ["O", 0.6315, 0.1362, 0.7296], ["Zr", 0.5348, 0.5899, 0.8182], ["O", 0.5833, 0.4274, 0.7959], ["Zr", 0.3161, 0.743, 0.8201], ["O", 0.1238, 0.9591, 0.779], ["Zr", 0.7957, 0.2294, 0.7608], ["O", 0.8544, 0.4407, 0.8481], ["N", 0.9259, 0.667, 0.9029], ["Zr", 0.3695, 0.0315, 0.8718], ["O", 0.6571, 0.3367, 0.9621], ["O", 0.8222, 0.64, 0.6704], ["N", 0.5081, 0.0139, 0.6769], ["O", 0.8629, 0.9422, 0.7745], ["O", 0.5356, 0.2328, 0.8499], ["Zr", 0.6992, 0.0091, 0.9335], ["Zr", 0.3076, 0.985, 0.7647], ["O", 0.656, 0.3307, 0.6717], ["Zr", 0.941, 0.0885, 0.8751], ["N", 0.5667, 0.0634, 0.8972], ["Zr", 0.3462, 0.823, 0.9338], ["O", 0.9692, 0.466, 0.6723], ["O", 0.8402, 0.1654, 0.9583], ["O", 0.6552, 0.8286, 0.9579], ["O", 0.4348, 0.9088, 0.8462], ["N", 0.7617, 0.9275, 0.898], ["N", 0.4493, 0.7565, 0.9048], ["O", 0.3539, 0.6753, 0.9597], ["Zr", 0.7393, 0.9322, 0.809], ["O", 0.8514, 0.4181, 0.7838], ["Zr", 0.684, 0.0179, 0.6987], ["Zr", 0.9916, 0.2898, 0.6968], ["O", 0.7587, 0.0682, 0.8479], ["O", 0.392, 0.2028, 0.9009], ["O", 0.6623, 0.5462, 0.8494]]}, "definitions": "The barrier for holes is the channel's valence edge less the insulator's, and that for electrons is the insulator's conduction edge less the channel's. By our own rule, the glass's valence edge passes over one filled level for every 20 anions, which in oxides usually puts it 0.2 to 0.7 eV under the highest, and with nitrogen can put it further. Its conduction edge passes over up to as many empty levels that are spread over fewer than ten atoms.", "run_times": ["r²SCAN and HSE06 on the channel's crystal (4 atoms): 11 s on 16 vCPUs (Intel Xeon).", "melt, quench and vibrations of the glass with PET-MAD, 6 runs (101 atoms): 2,112 to 2,162 s each on 4 vCPUs (AMD EPYC).", "r²SCAN relaxation of the glass in the DFT code, 6 runs (101 atoms): 88 to 740 s each on 16 vCPUs (AMD EPYC).", "levels of the glass in the DFT code, once with HSE06 and twice with dielectric-dependent PBE0, 6 runs (101 atoms): 194 to 850 s each on 16 vCPUs (AMD EPYC, Intel Xeon).", "melt and quench of the insulator on the channel with PET-MAD, 10 runs (283 atoms): 1,457 to 4,417 s each on 16 vCPUs (AMD EPYC).", "r²SCAN relaxation of the stack in the DFT code, 10 runs (373 atoms): 389 to 956 s each on 16 vCPUs (AMD EPYC, Intel Xeon)."]}